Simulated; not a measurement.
{"formula": "Ti2Ag", "space_group": "I4/mmm", "property": "optical response and colour of a metal", "method": {"name": "r²SCAN", "program": "dft", "known_error": "In our tests on 21 metals, its reflectance near 633 nm missed the measured one by 4 percentage points in the median, but by 19 to 28 in copper, TiN and AuAl₂, and in an earlier test by 38 in VN."}, "notes": ["The spectrum is that of independent particles, without local fields or spin–orbit coupling. The free electrons' damping isn't calculated, but taken as 0.1 eV. The transitions between bands are smeared by 0.1 eV, and their lifetimes, which would smooth peaks and dips, are left out.", "A reflectance is a flat surface's at normal incidence, and the colour is that of its mirror reflection in daylight. They and ε are means over polarisations. The film is free-standing and has that mean ε, and the sunlight is AM1.5G. The sphere is far smaller than the wavelength, and a value for a range is a mean over photon energy.", "r²SCAN puts the filled d bands of Ag too high, so any transitions from them begin too low, in a true metal by some tenths of an eV.", "The lowest plasmon is taken as the first energy at which ε₁ rises through zero with an ε₂ under 2, or under 5 if that zero is sharp. The strongest peak of energy loss can lie far higher. Over 8 eV ε₁ often grazes zero, so the plasmon can be many eV wide, and another zero could have counted. Its energy hasn't been tested against measurement."], "structure": {"cell": {"a": 2.936, "c": 11.888}, "sites": [["Ti", "4e", 0, 0, 0.3284], ["Ag", "2a", 0, 0, 0]], "relaxed_in": "r²SCAN", "starting_structure": "a calculated one from the Materials Project"}, "values": {"unscreened_plasma_energy_of_free_electrons_eV": 3.95, "least_unscreened_plasma_energy_over_polarisations_eV": 3.67, "polarisation_of_plasmon_and_onset": "along c", "lowest_plasmon_eV": 11.07, "interband_onset_eV": null, "reflectance_percent": {"450 nm": 60, "550 nm": 61, "633 nm": 60, "650 nm": 60}, "permittivity_at_633_nm": {"ε1": -1.1, "ε2": 29}, "interband_ε2": {"0.5 eV": 21, "0.75 eV": 39, "1 eV": 34, "1.25 eV": 31, "1.5 eV": 33, "2 eV": 28, "3 eV": 12, "5 eV": 5.6}, "plasmonic_quality_−ε1/ε2_at_633_nm": 0.04, "colour_CIELAB": {"L*": 82, "a*": -2, "b*": 1, "C*": 2}, "sunlight_absorbed_by_an_opaque_piece_percent": 40, "daylight_through_a_10_nm_film_percent": 16, "width_of_hyperbolic_range_eV": 0.0, "absorption_of_a_small_sphere_in_water_um2_per_um3": {"400 to 700 nm": 14, "700 to 1350 nm": 3.8}, "mean_interband_ε2_from_800_to_2500_nm": 33}, "ground_state": {"method": "r²SCAN", "program": "dft", "energy_above_hull_meV_per_atom": 0, "magnetic_order": "none"}, "notes_on_the_results": {"notes": ["The free electrons' plasma energy is 3.95 eV (3.7 across c and 4.4 along c). The plasmon is given for light polarised along c, where the crystal conducts best. That polarisation's ε₁ first rises through zero at 0.71 eV, but with an ε₂ of 32 that is too damped to count as a plasmon. The lowest zero that is sharp, or has little loss, is the plasmon at 11.07 eV.", "Up to 8 eV, the mean ε₂ of the transitions between bands has local peaks of 39 at 0.8 eV, 35 at 1.6 eV and 8.0 at 6.0 eV. For light polarised along c, the ε₂ of the transitions between bands is already over 1 at 0.3 eV, the lowest energy that is looked at, so no onset is given. A clear window, in which it stays under 1 just above the plasmon, is looked for only where the plasmon lies under 5 eV.", "At 633 nm, depending on the polarisation, it reflects 61% across c and 58% along c, a contrast of 3 points.", "Between 0.5 and 5 eV, a small sphere of it in water absorbs with its most prominent peak at 4.67 eV, where its cross-section for each volume is 90 μm² per μm³ and ε is −3.2 + 4.9i for the polarisation that absorbs most. The sphere's plasmon needs ε₁ near −3.5 and a small ε₂.", "From 5.41 eV to 6.05 eV, ε₁ is negative for one polarisation and positive for another, and that is the widest of several such stretches. But to count as hyperbolic it has to be larger in size than ε₂ in both, and no such range is 0.05 eV wide. Within that stretch it comes nearest at 5.65 eV, where ε is −2.8 + 7.8i across c and 2.1 + 6.0i along c."]}, "run_times": {"this_property": ["r²SCAN single point with independent-particle optics (3 atoms, 1,125 k-points, 26 empty bands): 74 s on 4 vCPUs (AMD EPYC)."]}}